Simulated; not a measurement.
{"formula": "La2MgMnO6", "space_group": "C2/m", "property": "magnetic ordering temperature, exchange couplings and magnons", "method": {"name": "r²SCAN+U (U = 1.7 eV on Mn) fit to collinear orders' energies, with a classical Monte Carlo", "program": "The DFT code and UppASD 6.0.2", "known_error": "On oxides and fluorides with a U it was mostly too low, and came within a quarter of the measured ordering temperature for 7 of 9 in our first test but only 1 of 11 in a second, where it gave 0.1 to 2 times the measured one, and it was far too high for a ferromagnetic iodide."}, "notes": ["These values belong to the calculated collinear order, which may well not be the real one, and another order would have others.", "The couplings are from the energies of collinear orders, with the relaxed crystal held. 18 runs were made, in cells of up to 40 atoms. The k-meshes have 18 to 48 points.", "The Curie–Weiss temperature is much rougher than an ordering temperature, and can have the wrong sign where couplings compete.", "A coupling's neighbours are the number of such pairs that an atom of its first site has, on average.", "With the same couplings, quantum spins S would have mean-field and Curie–Weiss temperatures (S + 1)/S times as large as these classical ones.", "With a U the couplings and magnons may still be too strong. Classical spins order too low, which can hide that in the temperature.", "The remaining notes are on the crystal's structure and ground state.", "In our tests on oxides, the gap in r²SCAN with a U missed measured ones by 0.5 eV on average, and was about as often too wide as too narrow.", "r²SCAN+U can choose the wrong magnetic order, or give one to a crystal that really has none."], "caution": "Some of these results are doubtful; see the notes after them.", "structure": {"cell": {"a": 9.481, "b": 5.462, "c": 5.527, "beta": 125.37}, "sites": [["La", "4i", 0.2496, 0, 0.7446], ["Mg", "2a", 0, 0, 0], ["Mn", "2d", 0, 0.5, 0.5], ["O", "4i", 0.2595, 0, 0.1898], ["O", "8j", 0.0376, 0.2573, 0.2979]], "relaxed_in": "r²SCAN+U (U = 1.7 eV on Mn)", "starting_structure": "a calculated one from the Alexandria database"}, "values": {"neel_temperature_K": null, "mean_field_temperature_K": 12, "curie_weiss_temperature_K": -20, "model_keeps_the_order": null, "magnon_bandwidth_meV": null, "mean_spins_with_what_they_induce_μB": {"Mn": 3.0}, "chief_couplings": [{"pair": "Mn–Mn", "distance_Å": 5.47, "neighbours": 2, "spins": "opposed", "J_meV": -1.06}, {"pair": "Mn–Mn", "distance_Å": 5.47, "neighbours": 4, "spins": "half opposed", "J_meV": -0.15}, {"pair": "Mn–Mn", "distance_Å": 5.49, "neighbours": 4, "spins": "half opposed", "J_meV": -0.4}, {"pair": "Mn–Mn", "distance_Å": 5.53, "neighbours": 2, "spins": "opposed", "J_meV": -0.47}, {"pair": "Mn–Mn", "distance_Å": 7.73, "neighbours": 2, "spins": "parallel", "J_meV": 0.01}]}, "ground_state": {"method": "r²SCAN+U", "program": "dft", "energy_above_hull_meV_per_atom": 0, "magnetic_order": "antiferromagnetic"}, "notes_on_the_results": {"notes": ["They are fitted to E = −Σ J e·e over pairs of unit vectors, so a positive J favours parallel spins. There are 6 couplings, out to 7.8 Å, which take in those of longer bonds. Of the couplings, 1 is too small to tell from none, and taken as none. The fit misses the energies by 0.01 meV per spin, where those energies span 4.2 meV per spin.", "All of one atom's couplings add up to: Mn +3.08 meV. In such a sum each counts as positive where it favours this order. In the model, parallel spins lie 4.2 meV per spin above this order, with the structure held.", "Cooled in UppASD, the model ends in a spiral or canted state, under 0.01 meV per spin below this order. That gain is 0.1% of the cooled state's energy. In that state the Mn–Mn pairs at 5.47 Å that are opposed in this order have a mean cosine of −0.91, and the Mn–Mn pairs at 5.49 Å that are parallel in this order have a mean cosine of +0.77. The gain is under twice what the fit misses its own energies by, so it doesn't show which state is really lower.", "In a classical Monte Carlo (UppASD) the cooled state orders at 6.1 K, against 12 K in mean field. Since that state isn't the collinear order that was calculated, only the mean-field figure, which is nearly the same for both, is given as a value. In one direction the order has next to no stiffness, so the Monte Carlo's figure depends much on the shape of the sample that was simulated, and isn't given as a value."]}, "run_times": {"this_property": ["r²SCAN+U single point, 12 runs (spin-polarised): from 7 s (20 atoms, 36 k-points) to 18 s (40 atoms, 24 k-points) on 16 vCPUs (AMD EPYC), summing to 2.2 min.", "r²SCAN+U single point, 6 runs (20 atoms, spin-polarised): from 13 s (48 k-points) to 18 s (36 k-points) on 4 vCPUs (AMD EPYC), summing to 97 s.", "UppASD, classical Heisenberg Monte Carlo temperature scan with the model's ground state and spin waves (2 spins and 14 couplings per cell, supercells of some thousands of spins): 2.5 min on 16 vCPUs (AMD EPYC).", "Together these used 83 vCPU-minutes."]}}